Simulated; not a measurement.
{"formula": "SrRhF5", "space_group": "C2/c", "property": "electric field gradients and quadrupole couplings", "method": {"name": "r²SCAN", "program": "dft", "known_error": "In our tests on 74 crystals, 83 quadrupole couplings of various elements lay typically 10% from the measured ones, and within 25% four times in five, though small ones can be far off."}, "notes": ["The gradients are for atoms at rest. Vzz is the tensor's principal value of largest size. A coupling is the size of eQVzz/h, for the isotope's tabulated quadrupole moment Q (Stone, IAEA, INDC(NDS)-0833, 2021). A site's number counts its element's sites in the structure's order.", "The remaining notes are on the crystal's structure and ground state.", "In our tests on compounds of Rh, Ir, Pd, Pt or Au with oxygen or a halogen, the gap in r²SCAN was typically 30 to 50% narrower than HSE06's, which may itself be too wide."], "caution": "Some of these results are doubtful; see the notes after them.", "structure": {"cell": {"a": 9.442, "b": 6.84, "c": 7.778, "beta": 114.43}, "sites": [["Sr", "4e", 0, 0.4547, 0.25], ["Rh", "4a", 0, 0, 0], ["F", "4e", 0, 0.0783, 0.25], ["F", "8f", 0.0134, 0.2869, 0.9717], ["F", "8f", 0.2267, 0.0245, 0.6172]], "relaxed_in": "r²SCAN", "starting_structure": "a calculated one from the Alexandria database"}, "values": {"sites": {"Sr": {"Vzz_1e21_V_per_m2": -2.94, "asymmetry": 0.31, "Vzz_axis": "towards a neighbouring F", "isotope": "87Sr", "quadrupole_coupling_size_MHz": 21.7, "highest_NQR_line_MHz": 3.59}, "Rh": {"Vzz_1e21_V_per_m2": -11.4, "asymmetry": 0.93}, "F1": {"Vzz_1e21_V_per_m2": 18.4, "asymmetry": 0.49}, "F2": {"Vzz_1e21_V_per_m2": 14.3, "asymmetry": 0.21}, "F3": {"Vzz_1e21_V_per_m2": 16.3, "asymmetry": 0.03}}}, "ground_state": {"method": "r²SCAN", "program": "dft", "energy_above_hull_meV_per_atom": 48, "magnetic_order": "none"}, "notes_on_the_results": {"notes": ["Where the asymmetry is near 1, Vzz's sign and axis say little.", "The remaining notes are on the crystal's structure and ground state.", "Another structure of this formula, one built by analogy with a form of SrFeF₅, in space group P2_1/c, lies 46 meV per atom below the crystal."]}, "run_times": {"this_property": ["r²SCAN single point with electric field gradients (14 atoms, 196 k-points): 8 s on 16 vCPUs (AMD EPYC)."]}}